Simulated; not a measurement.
{"formula": "Sc2NbCo5B2", "space_group": "P4/mbm", "property": "plasma frequency and Fermi velocity", "method": {"name": "r²SCAN", "program": "The DFT code and BoltzTraP2 26.3.1", "known_error": "In our tests on 28 metals, its plasma frequencies missed the measured ones by 13% in the median and were mostly too high, most of all in the magnets Fe and FeSn, at 1.7 and 2.6 times the measured."}, "notes": ["BoltzTraP2 interpolated the bands from 250 irreducible k-points. The sums over the Fermi surface are at 300 K, without spin–orbit coupling. The plasma frequency is Drude's, unscreened. All electrons are taken to have one mean free path λ, which isn't calculated. Correlations that make electrons heavier are left out.", "These are the figures of the magnetic order that is given, and can change much with that order.", "The remaining notes are on the crystal's structure and ground state.", "r²SCAN puts the magnetic metals Cr, Fe and Co too low in energy beside many of their compounds, so one that has been made can seem unstable, most of all where that element is among its competing phases.", "r²SCAN can give a metal moments that are too large, or that the real one lacks, and can choose the wrong order."], "caution": "The crystal's structure or ground state is in some doubt; see the notes after the results.", "structure": {"cell": {"a": 8.892, "c": 2.966}, "sites": [["Sc", "4g", 0.1753, 0.6753, 0], ["Nb", "2a", 0, 0, 0], ["Co", "2c", 0, 0.5, 0.5], ["Co", "8j", 0.0686, 0.2255, 0.5], ["B", "4g", 0.3816, 0.8816, 0]], "relaxed_in": "r²SCAN", "starting_structure": "a calculated one from the Alexandria database"}, "values": {"plasma_frequency_eV": 2.65, "rms_fermi_velocity_1e5_m_per_s": 3.06, "resistivity_times_mean_free_path_1e-16_ohm_m2": 24.6, "lowest_plasma_frequency_eV": 1.92, "highest_plasma_frequency_eV": 3.71, "resistivity_times_mean_free_path_along_best_axis_1e-16_ohm_m2": 15.1, "resistivity_times_mean_free_path_along_worst_axis_1e-16_ohm_m2": 35.8, "spin_polarisation_of_current_percent": 76}, "ground_state": {"method": "r²SCAN", "program": "dft", "energy_above_hull_meV_per_atom": 52, "magnetic_order": "ferromagnetic", "kind_of_order_is_decided_in_this_method": false}, "notes_on_the_results": {"notes": ["The plasma frequency is 1.92 eV in the ab plane and 3.71 along c, with a root mean square of 2.65.", "The resistivity times λ is 35.8 × 10⁻¹⁶ Ω m² in the ab plane and 15.1 along c, with a harmonic mean of 24.6.", "The mean plasma frequency is 2.49 eV for the majority spin and 0.92 eV for the minority spin, which add in squares. In these sums the two spins have 0.29 and 0.05 states per eV and atom, with root-mean-square velocities of 3.12 and 2.71 × 10⁵ m/s. With one relaxation time, the current's spin polarisation is 76%, in favour of the majority spin.", "The remaining notes are on the crystal's structure and ground state.", "The magnetic order is undecided, since the lowest states are too close to rank with confidence."]}, "run_times": {"this_property": ["r²SCAN single point with band energies, 5 runs (20 atoms, 352 k-points, spin-polarised): from 29 s (bands at 50 k-points) to 82 s (bands at 320 k-points) on 16 vCPUs (AMD EPYC), summing to 4.3 min.", "BoltzTraP2, band interpolation and Boltzmann transport, 3 runs (20 atoms, 18 bands): from 4 s (106 irreducible k-points) to 6 s (250 irreducible k-points) on 4 vCPUs (AMD EPYC), summing to 15 s.", "Together these used 70 vCPU-minutes."]}}